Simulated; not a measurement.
{"formula": "CsCuRuF6", "space_group": "C2/c", "property": "electric field gradients and quadrupole couplings", "method": {"name": "r²SCAN", "program": "dft", "known_error": "In our tests on 74 crystals, none a known magnet or with a U, 83 quadrupole couplings lay typically 10% from the measured ones, but small ones can be far off, and in four salts with nearly degenerate d orbitals Fe's Mössbauer splittings were mostly 1.6 to 3 times too large."}, "notes": ["The gradients are for atoms at rest. Vzz is the tensor's principal value of largest size. A coupling is the size of eQVzz/h, for the isotope's tabulated quadrupole moment Q (Stone, IAEA, INDC(NDS)-0833, 2021). A site's number counts its element's sites in the structure's order.", "The gradients are those of the magnetic state, whose order, uneven filling of the orbitals or slight distortion can give a site a gradient or an asymmetry that the structure's symmetry forbids. Where it makes a site's atoms differ, the largest is given. An NQR line leaves out the hyperfine field of that order, which would split it.", "The remaining notes are on the crystal's structure and ground state.", "r²SCAN can choose the wrong magnetic order, or give one to a crystal that really has none."], "caution": "Some of these results are doubtful; see the notes after them.", "structure": {"cell": {"a": 10.279, "b": 10.669, "c": 7.148, "beta": 132.78}, "sites": [["Cs", "4e", 0, 0.3647, 0.25], ["Cu", "4a", 0, 0, 0], ["Ru", "4c", 0.25, 0.25, 0], ["F", "4e", 0, 0.0593, 0.25], ["F", "4e", 0, 0.6773, 0.25], ["F", "8f", 0.2017, 0.1198, 0.1415], ["F", "8f", 0.2051, 0.1364, 0.7458]], "relaxed_in": "r²SCAN", "starting_structure": "a calculated one from the Alexandria database"}, "values": {"sites": {"Cs": {"Vzz_1e21_V_per_m2": -4.53, "asymmetry": 0.44, "isotope": "133Cs", "quadrupole_coupling_size_MHz": 0.376, "highest_NQR_line_MHz": 0.079}, "Cu": {"Vzz_1e21_V_per_m2": 19.6, "asymmetry": 0.86, "Vzz_axis": "towards a neighbouring F", "isotope": "63Cu", "quadrupole_coupling_size_MHz": 104, "highest_NQR_line_MHz": 58.3}, "Ru": {"Vzz_1e21_V_per_m2": -16.8, "asymmetry": 0.39, "isotope": "101Ru", "quadrupole_coupling_size_MHz": 187, "highest_NQR_line_MHz": 54.6}, "F1": {"Vzz_1e21_V_per_m2": 13.2, "asymmetry": 0.33}, "F2": {"Vzz_1e21_V_per_m2": 14.1, "asymmetry": 0.55}, "F3": {"Vzz_1e21_V_per_m2": 12.4, "asymmetry": 0.29}, "F4": {"Vzz_1e21_V_per_m2": 11.7, "asymmetry": 0.47}}}, "ground_state": {"method": "r²SCAN", "program": "dft", "energy_above_hull_meV_per_atom": 26, "magnetic_order": "antiferromagnetic"}, "notes_on_the_results": {"notes": ["By Löwdin's projections, Cu's d orbitals hold 9.24 electrons, and dxy + dx²−y² − (dxz + dyz)/2 − dz² is +0.61, with z along the axis of Vzz. These counts move charge from anions to cations, so they compare only between sites with like neighbours, and to about 0.03 electron. A positive imbalance makes Vzz more positive, but uneven p orbitals, which aren't counted, often outweigh it.", "Where the asymmetry is near 1, Vzz's sign and axis say little.", "The remaining notes are on the crystal's structure and ground state.", "The crystal's relaxation began in space group Imma with 18 atoms in the primitive cell, and didn't keep that symmetry.", "Without a U, the gap in r²SCAN of a compound with moments on an open d shell can be several times too narrow.", "The ground state leaves out spin–orbit coupling, which is strong on Ru, and can change or remove the moments, and with them the order and any gap."]}, "run_times": {"this_property": ["r²SCAN single point with electric field gradients (18 atoms, 144 k-points, spin-polarised): 32 s on 16 vCPUs (AMD EPYC).", "r²SCAN single point (18 atoms, 144 k-points, spin-polarised): 63 s on 16 vCPUs (AMD EPYC).", "Together these used 25 vCPU-minutes."]}}